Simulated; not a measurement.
{"kind": "a ferroelectric domain wall's energy and its barrier to moving", "material": "Hf₀.₇₅Zr₀.₂₅O₂ (ordered, with one Zr in each 12-atom cell)", "phase": "the polar orthorhombic phase (Pca2₁), with its long axis a, its polar and spacer layers of oxygen stacked along b, and its polar axis c. Its non-polar parent is taken as the cubic fluorite", "condition": "on its own relaxed lattice", "wall": "180° wall on (100), with the tetragonal pattern kept and the polar layers in register", "domains": "B is A under the operation (−a,b,−c) about a cation's site of the cubic fluorite. The tetragonal pattern is the oxygen columns' alternating shift along a.", "route": "As the wall moves, each oxygen stays within its own tetrahedron of cations.", "method": "Plane-wave PAW DFT at 0 K, with no applied field and no zero-point energy, in our DFT code, whose builds are named with the runs below. The main method is r²SCAN+rVV10, on whose forces the structures were relaxed. The periodic cell has 120 sites and two walls, and is 52 Å long. Its first two vectors are the single domain's, and its third was free. The two domains were joined at a plane and relaxed, from 1 start. The learned potential PET-MAD then relaxed 15 shaken or shifted copies of one wall, and DFT tried 2 of the other forms that it found. The step is a climbing elastic band of 9 images, on which one wall moves by 5.24 Å to its next like place, everywhere at once. PET-MAD relaxed 6 starting paths, and DFT 2 of them, with steps that the potential proposed. For those starts and steps, a rough term for long-range electric fields was added to the potential. All that was done again in r²SCAN and PBEsol, each from its own relaxed crystal. The values in LDA and HSE06 are single points on the main method's structures, stretched to each one's own lattice, which tend to agree better than separate relaxations would. Our DFT code's energies are on a 4×4×1 k-mesh through Γ, where the relaxations had it shifted, at a cutoff of 540 eV (510 in HSE06). Its search for lower electronic states was on for each of those points, which were closed shells, without spin. A real wall moves far more easily, by small nuclei and with the help of heat.", "numerical_checks": "In a few early wurtzites and PbTiO₃, VASP's wall energies and barriers on the same structures lay within 3% of these. In 19 walls a search three times as wide changed no energy by over 0.1%, and lowered no barrier by over 3.4 mJ/m² (7%). In short cells of 17 wurtzites and PbTiO₃ the RPA's wall energies lay 3 to 14% over r²SCAN's, and its barriers within 9%. In AgI, CuI and CuBr its energies were 25 to 290% higher, and its barriers up to 41%. In nine fluorites its energies lay within 3%, but for the Pbca wall's, which were about 10 mJ/m² (35 to 71%) lower, and its barriers were up to 54% higher. In longer cells GaN's values moved by under 1%, and the energy and barrier of PbTiO₃'s 90° wall by 1.5 and 11%.", "series": ["Domain walls in Hf₀.₇₅Zr₀.₂₅O₂ (ordered, with one Zr in each 12-atom cell), on its own relaxed lattice, changing the wall", "The 180° wall on (100), with the tetragonal pattern kept and the polar layers in register, moving so that each oxygen stays within its own tetrahedron of cations, in crystals of the fluorite family on their own lattices, changing the crystal"], "lab_check": "No measured wall energy, barrier or binding energy was found for HfO₂ or ZrO₂, so these values are unchecked. Of the first twelve 180° walls calculated in Hf₀.₅Zr₀.₅O₂, the main method's lowest is the one that is locally Pbca, which is the one that has been imaged (PMC8814215). That is a weak test, since earlier calculations agree. A preprint's line scans find more La at two of HfO₂'s walls than in the domains (arXiv:2603.15041), and our mark, set beforehand, was that La paired with a vacancy binds by over 0.05 eV at more than half of the walls. It does so at four of the six that were calculated, one of them by only 0.07 eV, and the other two give no binding, since the vacancy hops. That too is weak, as it tests only a sign, and our rule for telling a hop was settled after those runs.", "doubts": ["Some of these results are doubtful; see the notes after them."], "wall_energy_mJ_per_m2": {"r²SCAN+rVV10": 262.9, "r²SCAN": 235.6, "PBEsol": 228.4, "LDA": 253.0, "HSE06": 208.0}, "barrier_to_one_step_mJ_per_m2": {"r²SCAN+rVV10": 101.9, "r²SCAN": 105.4, "PBEsol": 109.8, "LDA": 108.7, "HSE06": 113.1}, "agreement": "The methods agree on the sign of the wall's energy, and span 21% of the largest value. The methods agree on the sign of the barrier, and span 10% of the largest value.", "frame": "The wall lies in the xy plane, with the domain A above it and B below, and a step moves it upwards, so that B grows. From the non-polar parent, A's cations are shifted against its anions towards +x, and B's towards −x, and at a 90° wall both towards +z as well. A row is a line of atoms along x.", "in_r²SCAN+rVV10": {"single_domain": {"lattice_Å": {"a": 5.241, "b": 5.028, "c": 5.053}, "change_of_polarisation_as_the_wall_passes_by_Berry_phases_µC_per_cm2": 108.0}, "expansion_across_the_wall_pm": 2, "offset_of_A's_cation_lattice_from_B's_along_x_and_y_pm": [31, 33], "rows_across_the_wall": {"columns": "element, height above the wall (Å), shift along x (Å) from the middle of its four cations in the cubic parent", "rows": ["O -7.8 0.571", "O -7.8 0.008", "O -5.2 0.536", "O -5.2 0.002", "O -2.6 0.461", "O -2.6 0.007", "O 0.0 -0.016", "O 0.0 0.001", "O 2.7 -0.451", "O 2.7 -0.004", "O 5.3 -0.554", "O 5.3 -0.008", "O 7.9 -0.555", "O 7.9 -0.003"]}, "bonds_and_charges": {"about": "An ion's neighbours are the counter-ions within 1.27 times the mean of its three shortest bonds.", "in_a_domain": {"O": {"least_and_most_Bader_charge": [-1.37, -1.35]}, "Zr": {"ions_by_number_of_neighbours": {"7": 1}, "shortest_mean_longest_bond_Å": [2.033, 2.159, 2.251], "least_and_most_Bader_charge": [2.69, 2.69]}, "Hf": {"ions_by_number_of_neighbours": {"7": 3}, "shortest_mean_longest_bond_Å": [2.028, 2.144, 2.231], "least_and_most_Bader_charge": [2.73, 2.73]}}, "within_2.9_Å_of_the_wall": {"O": {"least_and_most_Bader_charge": [-1.38, -1.34]}, "Zr": {"ions_by_number_of_neighbours": {"7": 1}, "shortest_mean_longest_bond_Å": [2.029, 2.152, 2.253], "least_and_most_Bader_charge": [2.69, 2.69]}, "Hf": {"ions_by_number_of_neighbours": {"7": 3}, "shortest_mean_longest_bond_Å": [2.027, 2.14, 2.28], "least_and_most_Bader_charge": [2.73, 2.73]}}, "the_same_at_the_top_of_the_step": {"Zr": {"ions_by_number_of_neighbours": {"7": 2}, "shortest_mean_longest_bond_Å": [2.042, 2.164, 2.298], "least_and_most_Bader_charge": [2.7, 2.7]}, "Hf": {"ions_by_number_of_neighbours": {"6": 1, "7": 2, "8": 1}, "shortest_mean_longest_bond_Å": [2.015, 2.148, 2.324], "least_and_most_Bader_charge": [2.72, 2.75]}, "O": {"least_and_most_Bader_charge": [-1.37, -1.35]}}}, "step": {"wall's_area_in_the_cell_Å2": 25.4, "images'_energies_meV": [0, 10, 30, 108, 162, 90, 119, 84, 35, 9, 0], "share_of_the_step's_dipole_by_formal_charges": [0.0, 0.02, 0.02, 0.11, 0.25, 0.46, 0.8, 0.88, 0.95, 0.97, 1.0], "furthest_move": "O, by 1.06 Å"}}, "in_r²SCAN": {"lattice_Å": {"a": 5.256, "b": 5.04, "c": 5.068}, "change_of_polarisation_as_the_wall_passes_by_Berry_phases_µC_per_cm2": 104.1}, "in_PBEsol": {"lattice_Å": {"a": 5.235, "b": 5.026, "c": 5.049}, "change_of_polarisation_as_the_wall_passes_by_Berry_phases_µC_per_cm2": 108.8}, "band_edges": {"about": "On the k-mesh, with the potentials lined up in the middles of the domains.", "r²SCAN+rVV10": {"gap_of_a_single_domain_eV": 4.701, "gap_of_the_cell_with_walls_eV": 4.454, "shifts_of_its_valence_and_conduction_edges_eV": [0.11, -0.13]}, "HSE06": {"gap_of_a_single_domain_eV": 5.82, "gap_of_the_cell_with_walls_eV": 5.611, "shifts_of_its_valence_and_conduction_edges_eV": [0.12, -0.09]}}, "structure_in_r²SCAN+rVV10": {"about": "The atoms within 5.5 Å of the plane where the domains were joined, in Å.", "cell": [[5.053, 0.0, 0.0], [0.0, 5.028, 0.0], [-0.11, 0.652, 52.455]], "atoms": ["O 1.076 3.802 -5.337", "O 3.596 3.803 -5.125", "O 1.596 1.432 -4.674", "Hf -0.189 2.435 -4.097", "Hf 2.323 -0.227 -3.769", "O 1.078 3.434 -2.735", "O 3.605 3.411 -2.493", "O 1.503 0.841 -2.106", "O 4.089 0.780 -3.210", "Zr -0.166 -0.243 -1.466", "Hf 2.317 2.449 -1.145", "O 1.242 3.899 -0.112", "O 3.779 3.647 0.131", "O 1.280 1.438 0.491", "O 3.707 1.086 -0.488", "Hf 0.135 2.789 1.477", "Hf 2.699 0.090 1.147", "O 1.417 4.146 2.490", "O 3.942 4.111 2.731", "O 0.931 1.771 3.201", "O 3.535 1.682 2.110", "Zr 0.153 0.113 4.095", "Hf 2.694 2.767 3.772", "O 1.412 3.752 5.139", "O 3.933 3.745 5.348", "O 3.389 1.090 4.672"]}, "notes_on_the_results": {"doubts": ["In r²SCAN+rVV10: The cell's two walls aren't alike, so the energy rests on their mean, while the step is one's."]}, "run_times": ["r²SCAN+rVV10 relaxation of the unit cell in our DFT code, with starts or steps proposed by the learned potential PET-MAD, and its Berry phases (12 atoms): 70 s on 8 vCPUs (AMD EPYC).", "r²SCAN+rVV10 relaxations and elastic bands of a clean wall in our DFT code, with starts or steps proposed by the learned potential PET-MAD and a rough term for long-range fields (120 atoms): 10,143 s on 16 vCPUs (Intel Xeon).", "r²SCAN+rVV10 single points in our DFT code, with a search for lower electronic states (120 atoms): 1,780 s on 16 vCPUs (Intel Xeon).", "LDA relaxation of the unit cell in our DFT code, with starts or steps proposed by the learned potential PET-MAD, and its Berry phases (12 atoms): 78 s on 8 vCPUs (AMD EPYC).", "LDA single points in our DFT code, with a search for lower electronic states (120 atoms): 193 s on 16 vCPUs (AMD EPYC).", "HSE06 relaxation of the unit cell in our DFT code, with starts or steps proposed by the learned potential PET-MAD (12 atoms): 181 s on 8 vCPUs (Intel Xeon).", "HSE06 single points in our DFT code, with a search for lower electronic states (120 atoms): 127 s on one H100.", "r²SCAN relaxation of the unit cell in our DFT code, with starts or steps proposed by the learned potential PET-MAD, and its Berry phases (12 atoms): 200 s on 8 vCPUs (AMD EPYC).", "r²SCAN relaxations and elastic bands of a clean wall in our DFT code, with starts or steps proposed by the learned potential PET-MAD and a rough term for long-range fields (120 atoms): 7,162 s on 16 vCPUs (AMD EPYC).", "r²SCAN single points in our DFT code, with a search for lower electronic states (120 atoms): 624 s on 16 vCPUs (AMD EPYC).", "PBEsol relaxation of the unit cell in our DFT code, with starts or steps proposed by the learned potential PET-MAD, and its Berry phases (12 atoms): 93 s on 8 vCPUs (AMD EPYC).", "PBEsol relaxations and elastic bands of a clean wall in our DFT code, with starts or steps proposed by the learned potential PET-MAD and a rough term for long-range fields (120 atoms): 7,340 s on 16 vCPUs (Intel Xeon).", "PBEsol single points in our DFT code, with a search for lower electronic states (120 atoms): 341 s on 16 vCPUs (Intel Xeon)."]}